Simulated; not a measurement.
{"formula": "Sr2Ni4GeSb3", "space_group": "P-4m2", "property": "relaxed structure and formation energy", "method": {"name": "r²SCAN", "program": "dft", "known_error": "On compounds other than oxides and halides in our tests, it missed measured formation enthalpies by 0.06 eV per atom and volumes by 1.6% on average. Its competing phases and elements may have used any of our builds. Put on one zero, their energies agreed within 0.13 meV per atom in nine of ten, but about one magnetic run in fifty ended in another state."}, "notes": ["A learned potential took the relaxation's first steps, and DFT finished it. No distortion of lower symmetry was looked for, except any that an order of spins or orbitals brings, so the crystal may be unstable against one.", "The values with spin–orbit coupling rest on a further run, with no atom moved. All the others leave it out.", "The hull is built from a list of measured and predicted phases of these elements, in the same method. Most of those were relaxed by a learned potential and then loosely by DFT, which in a few left the potential's cell as it was.", "In our tests the cohesive energies of 22 transition metals missed by 0.4 eV per atom on average, and a compound carries its elements' errors in proportion.", "The states at the Fermi level are averaged over about 0.1 eV.", "A label such as Ni1 counts that element's sites, in the structure's order.", "Our list of phases has no other structure of this formula, so none was compared."], "structure": {"cell": {"a": 4.4, "c": 10.196}, "sites": [["Sr", "2g", 0, 0.5, 0.25], ["Ni", "1a", 0, 0, 0], ["Ni", "1b", 0.5, 0.5, 0], ["Ni", "2g", 0, 0.5, 0.6176], ["Ge", "1c", 0.5, 0.5, 0.5], ["Sb", "1d", 0, 0, 0.5], ["Sb", "2g", 0, 0.5, 0.872]], "relaxed_in": "r²SCAN", "before_relaxation": {"source": "a calculated one from the Alexandria database", "space_group": "P-4m2", "cell": {"a": 4.435, "c": 10.269}, "sites": [["Sr", "2g", 0, 0.5, 0.2489], ["Ni", "1a", 0, 0, 0], ["Ni", "1b", 0.5, 0.5, 0], ["Ni", "2g", 0, 0.5, 0.6193], ["Ge", "1c", 0.5, 0.5, 0.5], ["Sb", "1d", 0, 0, 0.5], ["Sb", "2g", 0, 0.5, 0.8715]]}}, "values": {"formation_energy_eV_per_atom": -0.56, "energy_above_hull_meV_per_atom": 57, "cohesive_energy_eV_per_atom": 3.93, "band_gap_eV": 0.0, "states_at_fermi_level_per_eV_per_atom": 0.54, "unenhanced_sommerfeld_coefficient_mJ_per_K2_per_mol_of_atoms": 1.28, "density_g_per_cm3": 7.13, "volume_Å3_per_atom": 19.74, "magnetic_order": "none", "formation_energy_with_spin_orbit_eV_per_atom": -0.558, "band_gap_with_spin_orbit_eV": 0.0, "states_at_fermi_level_with_spin_orbit_per_eV_per_atom": 0.55, "dimensions_of_bonding": 3, "is_polar": false, "nearest_neighbours_Å": {"Ni–Ge": 2.51, "Ni–Sb": 2.51, "Sr–Sb": 3.35}, "neighbours": {"Sr": "6 Sb (4 at 3.35 and 2 at 3.37 Å), 8 Ni (4 at 3.37 and 4 at 3.39 Å) and 2 Ge at 3.37 Å [1 more Sb at 3.85 Å]", "Ni1 and Ni2": "4 Sb at 2.56 Å, 4 Ni at 3.11 Å and 4 Sr at 3.37 Å", "Ni3": "2 Ge at 2.51 Å, 3 Sb (2 at 2.51 and 1 at 2.59 Å) and 4 Sr at 3.39 Å", "Ge": "4 Ni at 2.51 Å, 4 Sb at 3.11 Å and 4 Sr at 3.37 Å", "Sb1": "4 Ni at 2.51 Å, 4 Ge at 3.11 Å and 4 Sr at 3.37 Å", "Sb2": "5 Ni (4 at 2.56 and 1 at 2.59 Å) and 4 Sr at 3.35 Å [1 more Sr at 3.85 Å]"}, "lowest_mixture_of_other_formulas": [{"formula": "Ni3Ge", "space_group": "Pm-3m", "share_of_atoms": 0.4, "formation_energy_eV_per_atom": -0.244, "structure_is_from": "the Materials Project"}, {"formula": "SrSb", "space_group": "P-62m", "share_of_atoms": 0.4, "formation_energy_eV_per_atom": -1.17, "structure_is_by_analogy": true}, {"formula": "NiSb", "space_group": "P6_3/mmc", "share_of_atoms": 0.2, "formation_energy_eV_per_atom": -0.255, "structure_is_from": "the Materials Project"}], "energy_above_that_mixture_meV_per_atom": 57}, "notes_on_the_results": {"notes": ["The formation energy is relative to fcc Sr (ferromagnetic in r²SCAN, unlike the real metal; the moments lower that metal by about 8 meV per Sr atom), ferromagnetic fcc Ni, diamond Ge and rhombohedral Sb.", "No lower state came from starting with parallel or opposed spins. The first, coarse run had moments, which died in the relaxation."]}, "run_times": {"relaxation_and_ground_state": ["The learned potential PET-OMat, first guess at the structure, which DFT may not use (10 atoms): 7 s on 4 vCPUs (Intel Xeon).", "r²SCAN single point, 12 runs (10 atoms): from 10 s (196 k-points, light settings) to 36 s (432 k-points) on 4 vCPUs (AMD EPYC), summing to 4.6 min.", "r²SCAN single point, 2 runs (20 atoms, spin-polarised, light settings): 17 s (98 k-points) and 29 s (128 k-points) on 16 vCPUs (AMD EPYC).", "r²SCAN relaxation, 2 runs (10 atoms, 196 k-points, spin-polarised, 4 steps): 18 to 20 s each on 16 vCPUs (AMD EPYC).", "r²SCAN single point with band energies (10 atoms, 256 k-points, bands at 115 k-points): 14 s on 16 vCPUs (AMD EPYC).", "r²SCAN single point with density of states (10 atoms, 147 k-points, 1,176-point k-mesh for the density of states): 13 s on 16 vCPUs (AMD EPYC).", "r²SCAN+SOC single point with density of states (10 atoms, 147 k-points, 1,176-point k-mesh for the density of states): 46 s on 16 vCPUs (AMD EPYC).", "Together these used 61 vCPU-minutes."]}}